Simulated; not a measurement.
{"formula": "Nb4SnC2Sb", "space_group": "P-6m2", "property": "orbital make-up of the electronic states", "method": {"name": "r²SCAN, with Löwdin's projections of the states", "program": "our DFT code", "known_error": "In our tests on 61 crystals, our DFT code and VASP agreed within 0.05 eV on a centre and 1 point on a share nine times in ten, but another choice of orbitals often changes a share by 10 to 60% of itself, and typically moves a centre by 0.1 eV, or by 0.3 for an early metal's d and 0.7 for a metal's p."}, "notes": ["Our DFT code projects the states on free atoms' orbitals, made orthogonal by Löwdin's method, and our own script averages over energy, so counts and shares are approximate.", "A shell's centre is the mean energy of the middle 80% of its filled states, over all its element's atoms, and its marks are the means around their 10% and 90% points. Its count includes its share of the bonds, so a formally empty shell has one too.", "Energies are from the Fermi level, and states are counted down to −17 eV. A shell may have gaps between its marks, so its centre is a mean and needn't be a level. Weight in a distant band can pull a mark far out, and the centre too.", "Densities of states are of both spins, and are converged to about 5%, except beside narrow peaks and in dips. Those at the Fermi level are averaged over about 0.1 eV, so beside a steep edge they take in its tail.", "The rest of the states lies in shells that aren't named, such as most elements' outer s, or in no orbital, as between the atoms. Most metals' empty p shells aren't projected on, so their neighbours' counts and shares take in part of that weight.", "These states are calculated without spin–orbit coupling, which would split Sb 5p and Sn 5p."], "structure": {"cell": {"a": 3.311, "c": 13.428}, "sites": [["Nb", "2g", 0, 0, 0.337], ["Nb", "2h", "1/3", "2/3", 0.1704], ["Sn", "1a", 0, 0, 0], ["C", "2i", "2/3", "1/3", 0.2538], ["Sb", "1d", "1/3", "2/3", 0.5]], "relaxed_in": "r²SCAN", "starting_structure": "a calculated one from the Open Quantum Materials Database"}, "values": {"filled_shells": {"Nb 4d": {"electrons_per_atom": 4.2, "centre_eV": -3.38, "lower_mark_eV": null, "upper_mark_eV": -0.7}, "Sn 5s": {"electrons_per_atom": 1.4, "centre_eV": -8.01, "lower_mark_eV": -10.4, "upper_mark_eV": -3.8}, "Sn 5p": {"electrons_per_atom": 2.7, "centre_eV": -3.57, "lower_mark_eV": null, "upper_mark_eV": -1.3}, "C 2p": {"electrons_per_atom": 3.2, "centre_eV": -4.71, "lower_mark_eV": -6.0, "upper_mark_eV": -3.2}, "Sb 5s": {"electrons_per_atom": 1.5, "centre_eV": -10.35, "lower_mark_eV": -12.4, "upper_mark_eV": -5.7}, "Sb 5p": {"electrons_per_atom": 3.4, "centre_eV": -4.09, "lower_mark_eV": -7.4, "upper_mark_eV": -1.2}}, "states_at_the_fermi_level_per_eV_per_atom": 0.53, "mean_states_per_eV_per_atom_in_ranges_from_the_fermi_level": {"−1.5 to 0 eV": 0.43, "−0.3 to 0 eV": 0.41, "0 to 0.3 eV": 0.59, "0 to 1.5 eV": 0.62}, "shares_at_the_fermi_level_percent": {"Nb 4d": 78, "Sb 5p": 7, "Sn 5p": 5, "C 2p": 4, "Sn 5s": 1, "Sb 5s": 1, "the rest": 3}, "states_at_the_fermi_level_per_eV_per_atom_of_its_element": {"Nb 4d": 0.83, "Sn 5s": 0.038, "Sn 5p": 0.23, "C 2p": 0.092, "Sb 5s": 0.031, "Sb 5p": 0.3}}, "ground_state": {"method": "r²SCAN", "program": "our DFT code", "energy_above_hull_meV_per_atom": 35, "magnetic_order": "none"}, "notes_on_the_results": {"notes": ["Part of Nb 4d lies far down, among the s bands, which pull its lower mark down to −8.1 eV, so that isn't given as a value.", "Part of Sn 5p lies far down, among the s bands, which pull its lower mark down to −7.7 eV, so that isn't given as a value.", "Within 1.5 eV of the Fermi level the density of states, per eV and atom and averaged over about 0.1 eV, is highest (0.72) at +1.25 eV. Within 1.5 eV of the Fermi level it is lowest (0.30) at −0.35 eV."]}, "run_times": {"this_property": ["Our DFT code, r²SCAN single point with density of states (8 atoms, 432 k-points, 2,645-point k-mesh for the density of states): 49 s on 4 vCPUs (AMD EPYC)."]}}